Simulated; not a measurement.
{"formula": "Ca2ZnGa", "space_group": "Amm2", "property": "relaxed structure and formation energy", "method": {"name": "r²SCAN", "program": "dft", "known_error": "On alloys and other crystals with few anions or none in our tests, it missed measured formation enthalpies by 0.05 eV per atom and volumes by 1.5% on average. Its competing phases and elements may have used any of our builds. Put on one zero, their energies agreed within 0.13 meV per atom in nine of ten, but about one magnetic run in fifty ended in another state."}, "notes": ["A learned potential took the relaxation's first steps, and DFT finished it. No distortion of lower symmetry was looked for, except any that an order of spins or orbitals brings, so the crystal may be unstable against one.", "The hull is built from a list of measured and predicted phases of these elements, in the same method. Most of those were relaxed by a learned potential and then loosely by DFT, which in a few left the potential's cell as it was.", "The states at the Fermi level are averaged over about 0.1 eV.", "A label such as Ca1 counts that element's sites, in the structure's order.", "The formation energy is relative to fcc Ca, hcp Zn and α-Ga."], "values": {"formation_energy_eV_per_atom": -0.385, "energy_above_hull_meV_per_atom": 23, "cohesive_energy_eV_per_atom": 2.5, "band_gap_eV": 0.0, "states_at_fermi_level_per_eV_per_atom": 0.6, "unenhanced_sommerfeld_coefficient_mJ_per_K2_per_mol_of_atoms": 1.41, "density_g_per_cm3": 3.47, "volume_Å3_per_atom": 25.73, "magnetic_order": "none", "dimensions_of_bonding": 3, "is_polar": true, "nearest_neighbours_Å": {"Zn–Ga": 2.66, "Ca–Zn": 3.08, "Ca–Ga": 3.13}, "neighbours": {"Ca1": "3 Zn (2 at 3.08 and 1 at 3.37 Å), 4 Ga at 3.15 Å and 4 Ca at 3.84 Å", "Ca2": "3 Ga (2 at 3.13 and 1 at 3.31 Å), 4 Zn at 3.17 Å and 4 Ca at 3.84 Å", "Zn": "2 Ga at 2.66 Å (116° apart) and 7 Ca (2 at 3.08, 4 at 3.17 and 1 at 3.37 Å)", "Ga": "2 Zn at 2.66 Å (116° apart) and 7 Ca (2 at 3.13, 4 at 3.15 and 1 at 3.31 Å)"}, "shortest_distances_of_other_pairs_Å": {"Zn–Zn": 3.99, "Ga–Ga": 3.99}, "lowest_mixture_of_other_formulas": [{"formula": "Ca8Ga7", "space_group": "P2_13", "share_of_atoms": 0.399, "formation_energy_eV_per_atom": -0.519, "structure_is_by_analogy": true}, {"formula": "CaZn2", "space_group": "Imma", "share_of_atoms": 0.375, "formation_energy_eV_per_atom": -0.318, "structure_is_from": "the Materials Project"}, {"formula": "Ca28Ga11", "space_group": "Imm2", "share_of_atoms": 0.226, "formation_energy_eV_per_atom": -0.362, "structure_is_from": "the Materials Project"}], "energy_above_that_mixture_meV_per_atom": 23}, "structure": {"cell": {"a": 4.508, "b": 3.99, "c": 11.444}, "sites": [["Ca", "2a", 0, 0, 0], ["Ca", "2b", 0.5, 0, 0.2922], ["Zn", "2a", 0, 0, 0.7056], ["Ga", "2b", 0.5, 0, 0.5816]], "relaxed_in": "r²SCAN", "before_relaxation": {"source": "a calculated one from the Open Quantum Materials Database", "space_group": "Amm2", "cell": {"a": 4.533, "b": 4.033, "c": 11.383}, "sites": [["Ca", "2a", 0, 0, 0], ["Ca", "2b", 0.5, 0, 0.2926], ["Zn", "2a", 0, 0, 0.7083], ["Ga", "2b", 0.5, 0, 0.5798]]}}, "notes_on_the_results": {"notes": ["Another structure of this formula, one from the Materials Project in space group Fm-3m, lies 9 meV per atom above the crystal.", "No lower state came from starting with parallel or opposed spins."]}, "run_times": {"relaxation_and_ground_state": ["The learned potential PET-MAD, first guess at the structure, which DFT may not use (4 atoms): 14 s on 4 vCPUs (AMD EPYC).", "r²SCAN single point, 9 runs: from 10 s (4 atoms, 320 k-points, light settings) to 46 s (8 atoms, 160 k-points, spin-polarised, light settings) on 4 vCPUs (Intel Xeon), summing to 3.4 min.", "r²SCAN single point, 2 runs (8 atoms, 192 k-points, spin-polarised, light settings): 9 to 15 s each on 16 vCPUs (AMD EPYC).", "r²SCAN relaxation (4 atoms, 420 k-points, 5 steps): 18 s on 4 vCPUs (Intel Xeon).", "r²SCAN relaxation (4 atoms, 2,112 k-points, 5 steps): 16 s on 16 vCPUs (AMD EPYC).", "r²SCAN single point with band energies (4 atoms, 480 k-points, bands at 318 k-points): 30 s on 4 vCPUs (Intel Xeon).", "Together these used 28 vCPU-minutes."]}}